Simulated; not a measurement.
{"formula": "TlLa2CuSe4", "space_group": "Cmcm", "property": "Bader charges", "method": {"name": "r²SCAN+rVV10, with Bader's analysis of the density", "program": "our DFT code", "known_error": "In our tests on over 100 crystals, our DFT code's and VASP's mean charges of an element differed by 0.01 e in the median, and by about 0.3 e at most, in perchlorates, where our DFT code's match a calculation with all the electrons."}, "notes": ["Sites are numbered by element in the order of the structure's list, and are given only where an element's atoms differ by 0.05 e or more.", "A Bader charge is not an oxidation state: in a salt it's usually smaller, and in an alloy it also counts how the atoms share the space.", "Our own script averages the atoms' charges, and gives any maximum of the density on a bond between two like atoms of a non-metal or metalloid to those atoms.", "The values leave out spin–orbit coupling.", "The remaining notes are on the crystal's structure and ground state.", "r²SCAN+rVV10 puts Cu's and Ag's filled d levels too high, so such a compound's gap is typically 0.6 to 1.1 eV too narrow, and can close."], "values": {"mean_charges_e": {"Tl": 0.63, "La": 1.81, "Cu": 0.34, "Se": -1.15}, "charges_of_unlike_sites_e": {"Se1": -1.28, "Se2": -1.03, "Se3": -1.14}, "mean_basin_volumes_Å3": {"Tl": 31.2, "La": 21.8, "Cu": 15.3, "Se": 34.1}}, "structure": {"cell": {"a": 4.259, "b": 14.547, "c": 14.625}, "sites": [["Tl", "4c", 0, 0.1078, 0.25], ["La", "8f", 0, 0.365, 0.0626], ["Cu", "4c", 0, 0.8396, 0.25], ["Se", "4a", 0, 0, 0], ["Se", "4c", 0, 0.4333, 0.25], ["Se", "8f", 0, 0.2657, 0.6187]], "relaxed_in": "r²SCAN+rVV10", "starting_structure": "a calculated one from the Open Quantum Materials Database"}, "ground_state": {"method": "r²SCAN+rVV10", "program": "our DFT code", "energy_above_hull_meV_per_atom": 20, "magnetic_order": "none"}, "run_times": {"this_property": ["Our DFT code, r²SCAN+rVV10 single point with Bader charges (16 atoms, 80 k-points): 32 s on 4 vCPUs (AMD EPYC)."]}}